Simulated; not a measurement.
{"formula": "Tl2ZrBr4Cl2", "space_group": "C2/m", "property": "refractive index and optical absorption", "method": {"name": "r²SCAN+rVV10 by independent particles, moved to HSE06's gap, without excitons, local fields, phonons or spin–orbit coupling", "program": "dft", "known_error": "In our tests on 54 crystals with direct gaps over 1.2 eV, it missed the refractive index measured below the gap by 3% on average, while Abbe numbers were about a quarter too high, and absorption near the edge was often only half the measured."}, "notes": ["If p, d or f levels of Tl form a band edge, spin–orbit coupling mixes them, which can brighten a weak or forbidden transition, though not one that parity forbids, and can shrink the spread between polarisations.", "The onsets share the error of HSE06's gap. In our tests on 150 semiconductors to which it gave 1 to 4 eV, HSE06 missed the measured gap by 0.3 eV on average, and was up to about 1 eV too narrow in ionic ones.", "In our tests on five halides of Tl or Pb, HSE06's gap with the coupling was 0.4 to 1.0 eV narrower than the measured one.", "The remaining notes are on the crystal's structure and ground state.", "The gap of a halide in r²SCAN+rVV10 is typically 25 to 35% too narrow, by our tests."], "caution": "Some of these results are doubtful; see the notes after them.", "structure": {"cell": {"a": 12.209, "b": 7.398, "c": 7.557, "beta": 127.58}, "sites": [["Tl", "4i", 0.2472, 0, 0.7317], ["Zr", "2a", 0, 0, 0], ["Br", "8j", 0.034, 0.2502, 0.789], ["Cl", "4i", 0.2486, 0, 0.3045]], "relaxed_in": "r²SCAN+rVV10", "starting_structure": "a calculated one from the Alexandria database"}, "values": {"refractive_index_at_long_wavelengths": 2.11, "electronic_permittivity": 4.46, "refractive_index_at_589_nm": 2.2, "refractive_index_at_589_nm_by_polarisation": {"at 52° from a": 2.17, "along b": 2.2, "at 14° from c": 2.23}, "birefringence_at_long_wavelengths": 0.048, "birefringence_at_589_nm": 0.061, "abbe_number": 17, "onset_of_direct_absorption_at_1_per_μm_eV": 3.95, "onset_above_band_gap_eV": 0.29, "onset_of_direct_absorption_at_10_per_μm_eV": 4.13, "direct_absorption_at_589_nm_per_μm": 0, "efficiency_of_an_ideal_solar_cell_0.5_μm_thick_by_direct_absorption_percent": 0.1}, "ground_state": {"method": "r²SCAN+rVV10", "program": "dft", "energy_above_hull_meV_per_atom": 0, "magnetic_order": "none"}, "notes_on_the_results": {"notes": ["Every transition is moved up by 0.72 eV, which makes the least direct gap 3.78 eV, as in HSE06. The band gap in HSE06 is 3.66 eV, and without phonons nothing is absorbed between the two.", "The transition across r²SCAN+rVV10's least direct gap, at Γ, is forbidden or nearly so: its Kane energy 2|p|²/m is under 0.01 eV. The first transition at that point whose mean Kane energy is 1 eV or more lies 0.73 eV higher.", "Some polarisation reaches 1 per μm at 3.93 eV, and at 4.13 eV all of them do, a spread of 0.20 eV. The first polarisation lies along b and the last at 56° from a, 90° apart.", "Up to 11 eV, the mean ε₂, smoothed by 0.1 eV, has peaks of 5.7 at 4.7 eV and 7.8 at 6.9 eV.", "Spin–orbit coupling, which is left out, narrows the least direct gap by 0.06 eV, and may move the onsets by as much."]}, "run_times": {"this_property": ["HSE06 single point with band energies (9 atoms, 3×3×3 k-mesh, bands at 8 k-points): 19 s on 16 vCPUs (Intel Xeon).", "r²SCAN+rVV10 single point with independent-particle optics (9 atoms, 4×4×4 k-mesh, 93 bands, k·p interpolation between the k-points): 90 s on 4 vCPUs (Intel Xeon).", "r²SCAN+rVV10 single point with independent-particle optics (9 atoms, 4×4×4 k-mesh, 1 k-point for the optics, 26 empty bands): 50 s on 4 vCPUs (Intel Xeon).", "Together these used 14 vCPU-minutes."]}}